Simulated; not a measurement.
{"formula": "BaWO4", "space_group": "I4_1/a", "property": "point defect", "of": {"defect": "F on O's site"}, "method": {"name": "r²SCAN supercell at one k-point, searched from several starting structures in PBEsol, relaxed in VASP, given its energies by single points in our DFT code, corrected for its size, and set against HSE06's band edges", "program": "VASP 6.6.1 for the supercells' structures, with our DFT code for their energies, our DFT code for the band edges and the permittivity, and pydefect 0.10.1 for the correction", "known_error": "Twenty donors' levels were 0.15 eV from measured ones on average, but the seven deeper than 0.1 eV were 0.4 off and the worst 1.4; formation energies were 0.5 eV off for Schottky and Frenkel pairs, nearly all in halides, and a like calculation of neutral oxygen vacancies was 0.8 eV off. All those tests but the oxygen vacancies' had VASP's energies for the supercells, and not our DFT code's. The cells weren't relaxed again in our DFT code, which would usually change the energies only slightly. A capture's relaxation and emission peak are more sensitive to that."}, "notes": ["Charges from +1 to −1 were calculated, in a supercell of 60 atoms whose images lie 10.9 Å apart. There, at one mean-value k-point, away from Γ, VASP relaxed nine defect structures with PBEsol, and then, with r²SCAN, the best at each charge that the defect held. A relaxation stops, often at its first step in the second functional, once it is predicted to gain under 4 meV more in the first or 8 meV in the second, and that gain is counted. One that runs out of steps may have up to 50 meV left. The size correction (after Kumagai and Oba) uses a static permittivity of 7.6 to 9.2 by axis.", "Only the nearest neighbours are listed, so longer bonds may be left out. In such a compound of W, HSE06's gap may be too wide as well as too narrow, and the levels' depths err with it. The edges' error also passes into the formation energies of charged states, and of those with a shallow or localised carrier.", "The remaining notes are on the crystal's structure and ground state.", "In a wide-gap oxide of Ti, V, Nb, Ta, Mo or W, the gap in r²SCAN is typically 0 to 15% below the measured edge of absorption, by our tests."], "values": {"host_band_gap_eV": 6.32, "stable_charges": [1, 0, -1], "transition_levels": [{"charges": "+1/0", "above_valence_band_eV": 4.35, "below_conduction_band_eV": 1.97}, {"charges": "0/-1", "above_valence_band_eV": 5.08, "below_conduction_band_eV": 1.24}], "formation_energy_with_fermi_level_at_valence_band_top_eV": {"+1": -2.64, "0": 1.71, "-1": 6.79}, "formation_energy_with_fermi_level_in_mid_gap_eV": 0.52, "growth_for_these_energies": {"favours_the_defect": "most", "chemical_potentials_from_elements_at_0_K_eV": {"F": -3.96, "O": -3.15}, "in_equilibrium_with": ["elemental W", "solid BaW₃O₉ from Alexandria", "solid Ba₂WO₃F₄ from the Materials Project"]}, "unpaired_electrons": {"+1": 0, "0": 1, "-1": 0}, "capture_of_a_carrier": {"charge_before": 0, "captures": "hole", "zero_phonon_line_eV": 4.35, "relaxation_energy_eV": 1.53, "mean_phonon_energy_meV": 53, "huang_rhys_factor": 28.7, "classical_barrier_to_nonradiative_capture_eV": 1.29, "emission_peak_if_radiative_eV": 2.82, "emission_width_at_300_K_eV": 0.77}}, "structure": {"origin_choice": 2, "cell": {"a": 5.643, "c": 12.684}, "sites": [["Ba", "4a", 0, 0.25, 0.125], ["W", "4b", 0, 0.25, 0.625], ["O", "16f", 0.125, 0.0196, 0.7036]], "relaxed_in": "r²SCAN", "starting_structure": "a calculated one from the Materials Project"}, "ground_state": {"method": "r²SCAN", "program": "our DFT code", "energy_above_hull_meV_per_atom": 0, "magnetic_order": "none"}, "notes_on_the_results": {"notes": ["Aligned by the mean electrostatic potential, HSE06's valence-band top lies 0.71 eV below r²SCAN's, and its conduction-band bottom 0.42 eV above r²SCAN's, whose gap is 5.19 eV with the supercell's settings. These values leave out spin–orbit coupling, which narrows the ground state's gap by 0.05 eV. Unless it is said below, a deep level stays put while those edges move, so its depth changes by that edge's shift.", "The formation energies and levels are from single points in our DFT code with r²SCAN, at the same k-point, on the structures that VASP relaxed: the perfect cell's and the defect's at charges of +1, 0 and −1. The elements' energies are our DFT code's too, as the chemical potentials are. The structures, the spins, the orbitals that decide which states count and the relaxation that follows a capture are VASP's. So are r²SCAN's own gap and band edges above, and the energy by which the perfect crystal traps a carrier, which therefore compares only roughly with the energies here.", "At a charge of +1, it has 1 W at 1.93 Å and 2 Ba at 2.74 to 2.78 Å, where O had 1 W at 1.78 Å and 2 Ba at 2.75 to 2.79 Å. At a charge of 0, with one unpaired electron and 81% of the atoms' spin on one W, it has 1 W at 2.02 Å and 2 Ba at 2.66 to 2.78 Å, where O had 1 W at 1.78 Å and 2 Ba at 2.75 to 2.79 Å, and lies 0.5 Å off the site. At a charge of −1, it has 1 W at 2.11 Å and 3 Ba at 2.68 to 3.06 Å, where O had 1 W at 1.78 Å and 2 Ba at 2.75 to 2.79 Å, and lies 0.9 Å off the site, and 2 O atoms have moved 0.8 to 1.0 Å off their sites.", "At a charge of 0 the defect can capture a hole from the valence-band top, which frees 4.35 eV. The atoms then move, by 6.4 amu^½ Å in mass-weighted distance, and give 1.53 eV to phonons, so the emission peaks at 2.82 eV. Of that relaxation, 0.37 eV is the correction for the cell's size, mostly for the ions' polarisation beyond it. The motion and its forces are only those within the cell. By the forces that set off that motion, the phonons' mean energy is 53 meV, and so the Huang–Rhys factor is 29. That makes the band 0.67 eV wide at half its height in the cold, and 0.77 eV at 300 K. The two states' parabolas cross 1.3 eV up, which is the classical barrier to capture without light. Any error in HSE06's gap passes into these energies. Stiff modes rule the phonons' mean energy, so the Huang–Rhys factor is a lower bound. The hole is taken from its band's edge, though by this method it first traps itself in this crystal, by 0.60 eV, which would lower the zero-phonon line by as much. In our tests in GaN, this method's emission peaks were 0.15 to 0.9 eV too low.", "F₂ and O₂ are taken as no richer than at 1000 K and 1 bar, and all else is at 0 K. With the Fermi level less than 2.64 eV above the valence-band top its energy is below zero, so it would form until it had pushed the Fermi level back."]}, "run_times": {"this_property": ["Our DFT code, r²SCAN single point, 5 runs: from 6 s (12 atoms, 4×4×4 k-mesh) to 32 s (60 atoms, 1 k-point, spin-polarised) on 4 vCPUs, summing to 1.8 min.", "Our DFT code, HSE06 single point with band energies (12 atoms, 32 k-points, bands at 3 k-points): 44 s on 16 vCPUs (AMD EPYC).", "Our DFT code, r²SCAN single point with band energies (12 atoms, 5×5×5 k-mesh, bands at 4 k-points): 7 s on 4 vCPUs (AMD EPYC).", "Our DFT code, r²SCAN DFPT Γ-point phonons, permittivity and Born charges with their ground state (12 atoms, 4×4×4 k-mesh, further k-points of its own for the field's response): 21 s on 16 vCPUs (AMD EPYC).", "pydefect, finite-size charge corrections, 10 runs: 2 to 3 s each on 4 vCPUs (AMD EPYC), summing to 25 s.", "Its runs, timed or not, include those on the perfect crystal, and any on an element, but not those behind its hull of competing phases."]}}